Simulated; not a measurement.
{"formula": "Rb2K2PdO4", "space_group": "C2/m", "property": "band gap", "method": {"name": "HSE06, without phonons or spin–orbit coupling", "program": "dft", "known_error": "In our one test on a magnet of a 4d or 5d metal HSE06's gap was about 2 eV wider than the measured one, and in 44 magnetic insulators of 3d metals it missed by 0.7 eV on average."}, "notes": ["Whether the gap is direct is judged in the zone of the magnetic cell, which is twice as large as the crystal's primitive cell and folds its bands.", "The remaining notes are on the crystal's structure and ground state.", "r²SCAN can choose the wrong magnetic order, or give one to a crystal that really has none."], "caution": "Some of these results are doubtful; see the notes after them.", "structure": {"cell": {"a": 9.489, "b": 6.432, "c": 5.985, "beta": 106}, "sites": [["Rb", "4i", 0.3808, 0, 0.1632], ["K", "4i", 0.1902, 0, 0.5927], ["Pd", "2a", 0, 0, 0], ["O", "8j", 0.11, 0.2128, 0.2062]], "relaxed_in": "r²SCAN", "starting_structure": "a calculated one, made by putting other elements into a structure from the Materials Project or the Crystallography Open Database and relaxing it with the learned potential PET-OMat"}, "values": {"band_gap_eV": 1.4, "gap_type": "indirect", "least_direct_gap_eV": 1.49, "sizes_of_the_largest_moments_within_atomic_spheres_μB": {"Pd": 0.68, "O": 0.34}}, "ground_state": {"method": "r²SCAN", "program": "dft", "energy_above_hull_meV_per_atom": 36, "band_gap_eV": 0.19, "magnetic_order": "antiferromagnetic", "kind_of_order_is_decided_in_this_method": false}, "notes_on_the_results": {"notes": ["HSE06 can hold up moments and open a false gap in a compound of a 4d or 5d metal that is really a metal, as many ruthenates and molybdates are.", "The remaining notes are on the crystal's structure and ground state.", "The magnetic order is undecided, since the lowest states are too close to rank with confidence.", "In its magnetic order, a distortion shifts atoms by up to 0.06 Å, which is averaged out in the structure that is given."]}, "run_times": {"this_property": ["HSE06 single point with band energies, 2 runs (18 atoms, 24 k-points, spin-polarised): 58 s (bands at 5 k-points) and 65 s (bands at 7 k-points) on 16 vCPUs (Intel Xeon)."]}}